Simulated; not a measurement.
{"formula": "C3H5N7O2", "space_group": "Cc", "property": "electric field gradients and quadrupole couplings", "method": {"name": "r²SCAN+rVV10", "program": "dft", "known_error": "In our tests on 74 crystals, 83 quadrupole couplings of various elements lay typically 10% from the measured ones, and within 25% four times in five, though small ones can be far off."}, "notes": ["The gradients are for atoms at rest. Vzz is the tensor's principal value of largest size. A coupling is the size of eQVzz/h, for the isotope's tabulated quadrupole moment Q (Stone, IAEA, INDC(NDS)-0833, 2021). A site's number counts its element's sites in the structure's order.", "Our tests had no ²H, and no ¹⁴N in a molecule. Where water or a CH₃, NH₃ or NH₄ group turns, a measured coupling is an average, and can be far smaller.", "The remaining notes are on the crystal's structure and ground state.", "In a crystal of molecules, the gap in r²SCAN+rVV10 was typically 35 to 45% narrower than by G₀W₀ in our tests."], "caution": "Some of these results are doubtful; see the notes after them.", "structure": {"cell": {"a": 3.542, "b": 25.042, "c": 7.291, "beta": 101.97}, "sites": [["C", "4a", 0, 0.1275, 0], ["C", "4a", 0.0697, 0.1624, 0.8545], ["C", "4a", 0.1497, 0.2328, 0.7172], ["H", "4a", 0.1668, 0.4295, 0.9575], ["H", "4a", 0.1895, 0.2733, 0.673], ["H", "4a", 0.2657, 0.4605, 0.1696], ["H", "4a", 0.3756, 0.078, 0.6087], ["H", "4a", 0.395, 0.018, 0.4992], ["O", "4a", 0.1628, 0.0429, 0.8847], ["O", "4a", 0.215, 0.1931, 0.6062], ["N", "4a", 0.0497, 0.4488, 0.0584], ["N", "4a", 0.0546, 0.074, 0.0057], ["N", "4a", 0.0564, 0.2168, 0.8713], ["N", "4a", 0.1611, 0.1456, 0.6986], ["N", "4a", 0.3742, 0.4023, 0.7531], ["N", "4a", 0.3867, 0.3577, 0.6558], ["N", "4a", 0.4743, 0.4442, 0.665]], "relaxed_in": "r²SCAN+rVV10", "starting_structure": "a measured one from the Crystallography Open Database"}, "values": {"sites": {"C1": {"Vzz_1e21_V_per_m2": 1.5, "asymmetry": 0.32}, "C2": {"Vzz_1e21_V_per_m2": 1.68, "asymmetry": 0.69}, "C3": {"Vzz_1e21_V_per_m2": -4.27, "asymmetry": 0.23}, "H1": {"Vzz_1e21_V_per_m2": 2.6, "asymmetry": 0.01, "isotope": "2H", "quadrupole_coupling_size_MHz": 0.179, "highest_NQR_line_MHz": 0.135}, "H2": {"Vzz_1e21_V_per_m2": 2.58, "asymmetry": 0.07, "isotope": "2H", "quadrupole_coupling_size_MHz": 0.178, "highest_NQR_line_MHz": 0.137}, "H3": {"Vzz_1e21_V_per_m2": 2.7, "asymmetry": 0.03, "isotope": "2H", "quadrupole_coupling_size_MHz": 0.187, "highest_NQR_line_MHz": 0.141}, "H4": {"Vzz_1e21_V_per_m2": 2.87, "asymmetry": 0.03, "isotope": "2H", "quadrupole_coupling_size_MHz": 0.199, "highest_NQR_line_MHz": 0.151}, "H5": {"Vzz_1e21_V_per_m2": 2.57, "asymmetry": 0.01, "isotope": "2H", "quadrupole_coupling_size_MHz": 0.177, "highest_NQR_line_MHz": 0.133}, "O1": {"Vzz_1e21_V_per_m2": 26.1, "asymmetry": 0.26, "isotope": "17O", "quadrupole_coupling_size_MHz": 16.1, "highest_NQR_line_MHz": 4.78}, "O2": {"Vzz_1e21_V_per_m2": 16.9, "asymmetry": 0.12, "isotope": "17O", "quadrupole_coupling_size_MHz": 10.5, "highest_NQR_line_MHz": 3.14}, "N1": {"Vzz_1e21_V_per_m2": 0.21, "asymmetry": 0.11, "Vzz_axis": "towards a neighbouring H", "isotope": "14N", "quadrupole_coupling_size_MHz": 0.101, "highest_NQR_line_MHz": 0.079}, "N2": {"Vzz_1e21_V_per_m2": -4.78, "asymmetry": 0.64, "Vzz_axis": "at 90° to its shortest bond (to O)", "isotope": "14N", "quadrupole_coupling_size_MHz": 2.36, "highest_NQR_line_MHz": 2.15}, "N3": {"Vzz_1e21_V_per_m2": -7.95, "asymmetry": 0.12, "Vzz_axis": "at 46° to its shortest bond (to C)", "isotope": "14N", "quadrupole_coupling_size_MHz": 3.93, "highest_NQR_line_MHz": 3.07}, "N4": {"Vzz_1e21_V_per_m2": 11.6, "asymmetry": 0.59, "Vzz_axis": "at 64° to its shortest bond (to C)", "isotope": "14N", "quadrupole_coupling_size_MHz": 5.75, "highest_NQR_line_MHz": 5.15}, "N5": {"Vzz_1e21_V_per_m2": -8.05, "asymmetry": 0.7, "Vzz_axis": "at 56° to its shortest bond (to N)", "isotope": "14N", "quadrupole_coupling_size_MHz": 3.98, "highest_NQR_line_MHz": 3.68}, "N6": {"Vzz_1e21_V_per_m2": -8.77, "asymmetry": 0.39, "Vzz_axis": "at 43° to its shortest bond (to C)", "isotope": "14N", "quadrupole_coupling_size_MHz": 4.33, "highest_NQR_line_MHz": 3.67}, "N7": {"Vzz_1e21_V_per_m2": 7.83, "asymmetry": 0.96, "Vzz_axis": "at 44° to its shortest bond (to N)", "isotope": "14N", "quadrupole_coupling_size_MHz": 3.87, "highest_NQR_line_MHz": 3.83}}}, "ground_state": {"method": "r²SCAN+rVV10", "program": "dft", "energy_above_hull_meV_per_atom": 392, "magnetic_order": "none"}, "notes_on_the_results": {"notes": ["By Löwdin's projections, N4's p orbital along the axis of Vzz holds 0.85 electrons, and the two across it 1.40 each on average; N5's p orbital along the axis of Vzz holds 1.46 electrons, and the two across it 1.08 each on average; N6's p orbital along the axis of Vzz holds 1.54 electrons, and the two across it 1.11 each on average. These counts move charge from anions to cations, so they compare only between sites with like neighbours, and to about 0.03 electron. In our tests such counts followed large changes of a gradient, but not always those of about 10%.", "Where the asymmetry is near 1, Vzz's sign and axis say little."]}, "run_times": {"this_property": ["r²SCAN+rVV10 single point with electric field gradients (34 atoms, 144 k-points): 22 s on 16 vCPUs (AMD EPYC).", "r²SCAN+rVV10 single point (34 atoms, 144 k-points): 32 s on 16 vCPUs (AMD EPYC).", "Together these used 14 vCPU-minutes."]}}